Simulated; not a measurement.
{"formula": "In(SeO3)(OH)", "space_group": "P-1", "property": "point defect", "of": {"defect": "interstitial O"}, "method": {"name": "r²SCAN supercell at one k-point, searched from several starting structures in PBEsol, corrected for its size, and set against HSE06's band edges", "program": "VASP 6.6.1, with our DFT code for the band edges and the permittivity, and pydefect 0.10.1 for the correction"}, "notes": ["Charges from 0 to −2 were calculated, in a supercell of 84 atoms whose images lie 10.4 Å apart. There, at one mean-value k-point, away from Γ, VASP relaxed nine defect structures with PBEsol, and then, with r²SCAN, the best at each charge that the defect held. A relaxation stops, often at its first step in the second functional, once it is predicted to gain under 4 meV more in the first or 8 meV in the second, and that gain is counted. One that runs out of steps may have up to 50 meV left. The size correction (after Kumagai and Oba) uses a static permittivity of 6.8 to 9.3 by axis.", "Only its likeliest places were calculated, so a lower one may have been missed. Only the nearest neighbours are listed, so longer bonds may be left out. HSE06 often makes so wide a gap too narrow, by a few tenths of an eV or, in the widest, by over 2 eV, so levels may lie further from one edge or both than is given, and one just inside the true gap may be missed. The edges' error also passes into the formation energies of charged states, and of those with a shallow or localised carrier.", "The remaining notes are on the crystal's structure and ground state.", "The gap in r²SCAN is typically 20 to 30% too narrow, by our tests."], "caution": "Some of these results are doubtful; see the notes after them.", "structure": {"cell": {"a": 5.686, "b": 8.051, "c": 8.171, "alpha": 87.96, "beta": 79.69, "gamma": 83.1}, "sites": [["In", "2i", 0.1075, 0.0211, 0.1857], ["In", "2i", 0.308, 0.6853, 0.4862], ["H", "2i", 0.1564, 0.2393, 0.3918], ["H", "2i", 0.4873, 0.0792, 0.6972], ["Se", "2i", 0.102, 0.3596, 0.765], ["Se", "2i", 0.4285, 0.7297, 0.8817], ["O", "2i", 0.0082, 0.2146, 0.3598], ["O", "2i", 0.1432, 0.1565, 0.7074], ["O", "2i", 0.151, 0.5647, 0.3056], ["O", "2i", 0.1677, 0.8656, 0.959], ["O", "2i", 0.3269, 0.4367, 0.615], ["O", "2i", 0.3549, 0.8826, 0.3148], ["O", "2i", 0.36, 0.1806, 0.0469], ["O", "2i", 0.4737, 0.7852, 0.678]], "relaxed_in": "r²SCAN", "starting_structure": "a calculated one from the Materials Project"}, "values": {"host_band_gap_eV": 5.17, "stable_charges": [0, -2], "further_charges_may_be_stable": true, "transition_levels": [{"charges": "0/-2", "above_valence_band_eV": 3.48, "below_conduction_band_eV": 1.69}], "formation_energy_with_fermi_level_at_valence_band_top_eV": {"0": 0.98, "-2": 7.93}, "formation_energy_with_fermi_level_in_mid_gap_eV": 0.98, "growth_for_these_energies": {"favours_the_defect": "most", "chemical_potentials_from_elements_at_0_K_eV": {"O": -1.1}, "in_equilibrium_with": ["O₂ gas at 1000 K and 1 bar"]}, "opposite_growth": {"chemical_potentials_from_elements_at_0_K_eV": {"O": -1.28}, "in_equilibrium_with": ["elemental Se", "solid In(OH)₃ from the Materials Project", "solid In₂O₃ from the Materials Project"], "adds_to_formation_energy_eV": 0.18}}, "ground_state": {"method": "r²SCAN", "program": "our DFT code", "energy_above_hull_meV_per_atom": 0, "magnetic_order": "none"}, "notes_on_the_results": {"notes": ["Aligned by the mean electrostatic potential, HSE06's valence-band top lies 0.61 eV below r²SCAN's, and its conduction-band bottom 0.30 eV above r²SCAN's, whose gap is 4.26 eV with the supercell's settings. Unless it is said below, a deep level stays put while those edges move, so its depth changes by that edge's shift.", "The level (0/−2) takes more than one electron at once (negative U), and there the charge −1 lies 0.29 eV higher with its hole self-trapped (and its self-interaction taken out).", "At a charge of −2, it has 1 Se at 1.68 Å, and one H atom has moved 0.8 Å away from it. At a charge of 0, it has 1 Se at 1.61 Å.", "From its element at 0 K, whatever else that would form, it costs 1.10 eV less.", "The following capture's numbers are only for information, and aren't settled, since one of its two states is never stable. At a charge of −1 the defect can capture an electron from the conduction-band bottom, which frees 1.98 eV. The atoms then move, by 5.6 amu^½ Å in mass-weighted distance, and give 1.13 eV to phonons, so the emission peaks at 0.86 eV. Of that relaxation, 0.36 eV is the correction for the cell's size, mostly for the ions' polarisation beyond it. The motion and its forces are only those within the cell. By the forces that set off that motion, the phonons' mean energy is 60 meV, and so the Huang–Rhys factor is 19. That makes the band 0.61 eV wide at half its height in the cold, and 0.68 eV at 300 K. The two states' parabolas cross 0.16 eV up, which is the classical barrier to capture without light. Any error in HSE06's gap passes into these energies. This capture is at the level (−1/−2), 3.18 eV above the valence-band top and 1.98 eV below the conduction-band bottom. That isn't among the levels above, since the state at a charge of −1 misses being stable by 0.29 eV where it comes nearest. In that state the hole traps itself. It is shared by two O, which close from 4.21 to 3.68 Å and hold 30% and 22% of its orbital.", "No run was made at a positive charge, since the search stops where PBEsol shows no level of the defect's own for more holes, so such a state isn't ruled out.", "With the Fermi level at the valence-band top, the formation energy is 4.75 eV at a charge of −1. By these runs that charge is never stable.", "H₂ and O₂ are taken as no richer than at 1000 K and 1 bar, and all else is at 0 K. With the Fermi level less than 1.20 eV below the conduction-band bottom its energy is below zero, so it would form until it had pushed the Fermi level back.", "The remaining notes are on the crystal's structure and ground state.", "Learned potentials relaxed some other structures of this formula and put them higher, and DFT didn't calculate them, so one may still be lower."], "on_the_method": {"known_error": "This sort of defect wasn't checked systematically, but donors' levels deeper than 0.1 eV were 0.4 eV from measured ones on average, and anion vacancies' 0.6 eV; formation energies were 0.5 eV off for Schottky and Frenkel pairs, nearly all in halides, and a like calculation of neutral oxygen vacancies was 0.8 eV off."}}, "run_times": {"this_property": ["Our DFT code, r²SCAN single point (28 atoms, 32 k-points): 9 s on 16 vCPUs (AMD EPYC).", "Our DFT code, HSE06 single point (28 atoms, 18 k-points): 1.7 min on 16 vCPUs (AMD EPYC).", "Our DFT code, r²SCAN single point with band energies (28 atoms, 60 k-points, bands at 4 k-points): 10 s on 16 vCPUs (AMD EPYC).", "Our DFT code, r²SCAN DFPT Γ-point phonons, permittivity and Born charges with their ground state (28 atoms, 32 k-points, further k-points of its own for the field's response): 90 s on 16 vCPUs (AMD EPYC).", "pydefect, finite-size charge corrections, 11 runs: 1 to 5 s each on 4 vCPUs (AMD EPYC), summing to 31 s.", "Its runs, timed or not, include those on the perfect crystal, and any on an element, but not those behind its hull of competing phases."]}}